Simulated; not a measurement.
{"formula": "TiTa3O6", "space_group": "R-3", "property": "band gap", "method": {"name": "HSE06, without phonons or spin–orbit coupling, but for the values that name the coupling", "program": "dft", "known_error": "In our tests on 150 semiconductors to which it gave 1 to 4 eV, HSE06 missed the measured gap by 0.3 eV on average, and was up to about 1 eV too narrow in ionic ones."}, "notes": ["HSE06's band edges were sought on its k-mesh, at points where the ground state's bands lie at or near their edges, and where its own levels pointed to a narrower gap. So a place that symmetry doesn't fix is usually taken from those bands, and is only rough.", "Coordinates of k are in the reciprocal axes of the conventional cell."], "structure": {"cell": {"a": 7.911, "c": 14.429}, "sites": [["Ti", "6c", 0, 0, 0.2255], ["Ta", "18f", 0.0223, 0.2162, 0.4226], ["O", "18f", 0.0271, 0.2079, 0.6737], ["O", "18f", 0.0752, 0.2376, 0.1657]], "relaxed_in": "r²SCAN+U (U = 1.4 eV on Ti)", "starting_structure": "a guess, made by putting other elements into another crystal's structure, and relaxing or resizing it with learned potentials"}, "values": {"band_gap_eV": 1.27, "gap_type": "indirect", "valence_top_at": "near k = (0, 0, 0.75)", "conduction_bottom_at": "zone-boundary point k = (0, 0.5, 1)", "least_direct_gap_eV": 1.36, "least_direct_gap_at": "zone-boundary point k = (0, 0, 1.5)", "band_gap_with_spin_orbit_eV": 1.26}, "ground_state": {"method": "r²SCAN+U", "program": "dft", "energy_above_hull_meV_per_atom": 10, "band_gap_eV": 0.74, "band_gap_with_spin_orbit_eV": 0.73, "magnetic_order": "none"}, "notes_on_the_results": {"notes": ["The gap with spin–orbit coupling is HSE06's, less the 0.01 eV that the coupling takes from the gap in r²SCAN on this structure."]}, "run_times": {"this_property": ["HSE06 single point (20 atoms, 4×4×4 k-mesh): 24 s on 16 vCPUs (AMD EPYC).", "r²SCAN single point (20 atoms, 50 k-points): 8 s on 4 vCPUs (AMD EPYC).", "r²SCAN single point (20 atoms, 162 k-points): 7 s on 16 vCPUs (AMD EPYC).", "r²SCAN single point with band energies, 2 runs (20 atoms, 80 k-points): 7 s (bands at 39 k-points) and 11 s (bands at 105 k-points) on 16 vCPUs (AMD EPYC).", "r²SCAN+SOC single point with band energies (20 atoms, 4×4×4 k-mesh, with a search for the band edges over many further k-points): 17 s on 16 vCPUs (AMD EPYC).", "Together these used 18 vCPU-minutes.", "Of these, the runs added for a hybrid functional (methods run: HSE06) used 6.4 vCPU-minutes.", "Of these, the runs added for a study of the band edges with spin–orbit coupling (methods run: r²SCAN, r²SCAN+SOC) used 12 vCPU-minutes.", "A calculation may also rest on runs that weren't added for it."]}}